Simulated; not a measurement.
{"formula": "YNiGe3", "space_group": "Cmmm", "property": "relaxed structure and ground state", "method": {"name": "BEEF-vdW", "program": "VASP 6.6.1", "in_general": "The crystal is relaxed with density functional theory in VASP, a plane-wave PAW code, using BEEF-vdW, a nonlocal van der Waals functional that was trained on molecules, solids and surfaces, with spin. DFT starts from a learned potential's guess (PET-MAD or PET-OMat) where that lies near the starting structure, and from the starting structure too where the guess goes far. A few collinear magnetic orders are tried wherever a moment survives, and the relaxation keeps the starting symmetry unless such an order lowers it. All this is at 0 K, for perfectly ordered crystals, without zero-point energy, spin–orbit coupling or a Hubbard U. VASP gives the energies, forces and stresses, and our own optimiser moves the atoms and the cell, with the stress corrected for the finite cutoff."}, "values": {"volume_Å3_per_atom": 18.57, "density_g_per_cm3": 6.54, "formation_energy_eV_per_atom": -0.528, "band_gap_eV": 0.0, "magnetic_order": "none"}, "structure": {"cell": {"a": 4.136, "b": 21.817, "c": 4.116}, "sites": [["Y", "4i", 0, 0.1691, 0], ["Ni", "4j", 0, 0.3891, 0.5], ["Ge", "4i", 0, 0.4426, 0], ["Ge", "4j", 0, 0.0576, 0.5], ["Ge", "4j", 0, 0.2832, 0.5]], "relaxed_in": "BEEF-vdW", "starting_structure": "a calculated one from the Materials Project", "before_relaxation": {"space_group": "Cmmm", "cell": {"a": 4.066, "b": 21.508, "c": 4.088}, "sites": [["Y", "4i", 0, 0.1687, 0], ["Ni", "4j", 0, 0.39, 0.5], ["Ge", "4i", 0, 0.4427, 0], ["Ge", "4j", 0, 0.0573, 0.5], ["Ge", "4j", 0, 0.2839, 0.5]]}}, "notes_on_the_results": {"notes": ["Relaxed YNiGe₃: space group Cmmm, 10 atoms in the primitive cell, 18.57 Å³ per atom, 6.54 g/cm³", "Neighbours: Y has 10 Ge at 3.10 to 3.23 Å and 4 Ni at 3.18 Å. Ni has 5 Ge (1 at 2.31 and 4 at 2.37 Å) and 4 Y at 3.18 Å. Ge1 has 2 Ni at 2.37 Å, 1 Ge at 2.51 Å and 2 Y at 3.20 Å [4 more Ge at 2.92 Å]. Ge2 has 2 Ni at 2.37 Å, 1 Ge at 2.51 Å and 2 Y at 3.19 Å [4 more Ge at 2.92 Å]. Ge3 has 1 Ni at 2.31 Å, 2 Ge at 2.52 Å and 6 Y (4 at 3.10 and 2 at 3.23 Å).", "Formation energy: −0.528 eV per atom, from hcp Y (space group P6_3/mmc), ferromagnetic fcc Ni (space group Fm-3m) and Ge (space group Fd-3m).", "Magnetism: no moments. No lower state came from starting with parallel spins.", "Band gap (BEEF-vdW): none, so it is a metal. Its electrons could fill whole bands, but these overlap the next by at least 1.90 eV. The density of states at the Fermi level, averaged over about 0.1 eV, is 0.29 per eV per atom."]}, "run_times": {"this_calculation": ["VASP, BEEF-vdW single point, 4 runs (10 atoms): from 82 s (128 k-points, light settings) to 6.8 min (240 k-points) on 16 vCPUs, summing to 14 min.", "The learned potential PET-OMat, finite-difference Hessian to precondition DFT's relaxation, 2 runs (10 atoms): 8 to 13 s each on 4 vCPUs (AMD EPYC).", "VASP, BEEF-vdW relaxation, 2 runs (10 atoms): 9.2 min (240 k-points, 3 steps) and 9.3 min (100 k-points, 5 steps) on 16 vCPUs (AMD EPYC).", "VASP, BEEF-vdW single point with band energies (10 atoms, 240 k-points, bands at 125 k-points): 6.8 min on 16 vCPUs (AMD EPYC).", "Together these used 11 vCPU-hours."]}}